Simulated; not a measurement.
{"formula": "Zr5BSb3", "space_group": "P6_3/mcm", "property": "Bader charges", "method": {"name": "r²SCAN, with Bader's analysis of the density", "program": "our DFT code", "known_error": "In our tests on over 100 crystals, our DFT code's and VASP's mean charges of an element differed by 0.01 e in the median, and by about 0.3 e at most, in perchlorates, where our DFT code's match a calculation with all the electrons."}, "notes": ["Sites are numbered by element in the order of the structure's list, and are given only where an element's atoms differ by 0.05 e or more.", "A Bader charge is not an oxidation state: in a salt it's usually smaller, and in an alloy it also counts how the atoms share the space.", "Our own script averages the atoms' charges, and gives any maximum of the density on a bond between two like atoms of a non-metal or metalloid to those atoms.", "Electrons between the atoms, as in an electride, count as an atom's unless the density has a maximum there.", "The values leave out spin–orbit coupling."], "values": {"mean_charges_e": {"Zr": 1.27, "B": -1.74, "Sb": -1.54}, "charges_of_unlike_sites_e": {"Zr1": 1.02, "Zr2": 1.44}, "mean_basin_volumes_Å3": {"Zr": 15.6, "B": 15.5, "Sb": 29.1}}, "structure": {"cell": {"a": 8.492, "c": 5.789}, "sites": [["Zr", "4d", "1/3", "2/3", 0], ["Zr", "6g", 0.2334, 0, 0.25], ["B", "2b", 0, 0, 0], ["Sb", "6g", 0.601, 0, 0.25]], "relaxed_in": "r²SCAN", "starting_structure": "a calculated one from the Open Quantum Materials Database"}, "ground_state": {"method": "r²SCAN", "program": "our DFT code", "energy_above_hull_meV_per_atom": 0, "magnetic_order": "none"}, "run_times": {"this_property": ["Our DFT code, r²SCAN single point with Bader charges (18 atoms, 324 k-points): 16 s on 16 vCPUs (AMD EPYC)."]}}